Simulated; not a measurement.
{"formula": "Ca2NbWN5", "space_group": "Cmc2_1", "property": "effective masses", "method": {"name": "r²SCAN without spin–orbit coupling or phonons, as the bare bands' conductivity masses, averaged over each edge's carriers at 300 K", "program": "The DFT code and BoltzTraP2 26.3.1", "known_error": "In our tests against HSE06 with spin–orbit coupling, r²SCAN's mean masses were 8% off for the electrons of 12 semiconductors and 13% off for the holes of nine, which were mostly too light."}, "notes": ["A carrier's mass is the harmonic mean over directions.", "The distance to the next band is the least at one k-point, among the states within 0.1 eV of the edge.", "Coordinates of k are in the reciprocal axes of the conventional cell.", "The remaining notes are on the crystal's structure and ground state.", "The gap in r²SCAN is typically 20 to 30% too narrow, by our tests."], "structure": {"cell": {"a": 3.298, "b": 13.641, "c": 10.892}, "sites": [["Ca", "4a", 0, 0.0937, 0], ["Ca", "4a", 0, 0.1448, 0.3408], ["Nb", "4a", 0, 0.2271, 0.6178], ["W", "4a", 0, 0.4465, 0.2276], ["N", "4a", 0, 0.0441, 0.6389], ["N", "4a", 0, 0.2778, 0.0076], ["N", "4a", 0, 0.3137, 0.261], ["N", "4a", 0, 0.3587, 0.6596], ["N", "4a", 0, 0.4961, 0.8764]], "relaxed_in": "r²SCAN", "starting_structure": "a calculated one from the Alexandria database"}, "values": {"electron_mass_mₑ": 1.5, "electron_masses_by_direction_mₑ": {"along a": 0.79, "along b": 2.4, "along c": 4.0}, "electron_density_of_states_mass_mₑ": 3.0, "effective_density_of_conduction_states_at_300_K_per_cm3": 1.3e+20, "conduction_bottom_at": "near k = (0.2, 0, 0)", "distance_to_the_next_conduction_band_eV": 0.0, "hole_mass_mₑ": 1.8, "hole_masses_by_direction_mₑ": {"along a": 1.2, "along c": 2.0, "along b": 3.1}, "hole_density_of_states_mass_mₑ": 3.3, "effective_density_of_valence_states_at_300_K_per_cm3": 1.5e+20, "valence_top_at": "near k = (0.2, 1, 0)", "distance_to_the_next_valence_band_eV": 0.11}, "ground_state": {"method": "r²SCAN", "program": "dft", "energy_above_hull_meV_per_atom": 41, "magnetic_order": "none"}, "run_times": {"this_property": ["r²SCAN single point with band energies, 6 runs (18 atoms, 81 k-points): from 12 s (bands at 54 k-points) to 28 s (bands at 320 k-points) on 16 vCPUs (AMD EPYC), summing to 2.1 min.", "r²SCAN single point with band energies (18 atoms, 81 k-points, bands at 2 k-points): 18 s on 4 vCPUs (Intel Xeon).", "BoltzTraP2, band interpolation and Boltzmann transport (18 atoms, 7 bands, 608 irreducible k-points): 20 s on 4 vCPUs (AMD EPYC).", "Together these used 36 vCPU-minutes."]}}